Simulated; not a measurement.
{"formula": "SmPdP", "space_group": "P6_3/mmc", "property": "orbital make-up of the electronic states", "method": {"name": "r²SCAN, with Löwdin's projections of the states", "program": "our DFT code", "known_error": "In our tests on 61 crystals, our DFT code and VASP agreed within 0.05 eV on a centre and 1 point on a share nine times in ten, but another choice of orbitals often changes a share by 10 to 60% of itself, and typically moves a centre by 0.1 eV, or by 0.3 for an early metal's d and 0.7 for a metal's p."}, "notes": ["Our DFT code projects the states on free atoms' orbitals, made orthogonal by Löwdin's method, and our own script averages over energy, so counts and shares are approximate.", "A shell's centre is the mean energy of the middle 80% of its filled states, over all its element's atoms, and its marks are the means around their 10% and 90% points. Its count includes its share of the bonds, so a formally empty shell has one too.", "Energies are from the Fermi level, and states are counted down to −12 eV, or −17 for Sm 5d and P 3p. A shell may have gaps between its marks, so its centre is a mean and needn't be a level. Weight in a distant band can pull a mark far out, and the centre too.", "Densities of states are of both spins, and are converged to about 5%, except beside narrow peaks and in dips. Those at the Fermi level are averaged over about 0.1 eV, so beside a steep edge they take in its tail.", "The rest of the states lies in shells that aren't named, such as most elements' outer s, or in no orbital, as between the atoms. Most metals' empty p shells aren't projected on, so their neighbours' counts and shares take in part of that weight.", "The d shell of Sm is wide enough to take in part of the neighbours' states, so its weight in the filled states and at the Fermi level can be too high.", "The remaining notes are on the crystal's structure and ground state.", "Sm is calculated as trivalent, with its 4f electrons held in the core, so their moment and levels are left out. Its PAW file is pslibrary's, regenerated with an added f projector that was set by agreement with VASP."], "structure": {"cell": {"a": 4.184, "c": 7.748}, "sites": [["Sm", "2a", 0, 0, 0], ["Pd", "2c", "1/3", "2/3", 0.25], ["P", "2d", "1/3", "2/3", 0.75]], "relaxed_in": "r²SCAN", "starting_structure": "a calculated one from the Materials Project"}, "values": {"filled_shells": {"Sm 5d": {"electrons_per_atom": 2.0, "centre_eV": -3.29, "lower_mark_eV": null, "upper_mark_eV": -0.9}, "Pd 4d": {"electrons_per_atom": 9.2, "centre_eV": -3.95, "lower_mark_eV": -5.6, "upper_mark_eV": -2.0}, "P 3p": {"electrons_per_atom": 3.9, "centre_eV": -3.75, "lower_mark_eV": -5.9, "upper_mark_eV": -1.3}}, "states_at_the_fermi_level_per_eV_per_atom": 0.31, "mean_states_per_eV_per_atom_in_ranges_from_the_fermi_level": {"−1.5 to 0 eV": 0.37, "−0.3 to 0 eV": 0.17, "0 to 0.3 eV": 0.53, "0 to 1.5 eV": 0.42}, "shares_at_the_fermi_level_percent": {"Sm 5d": 64, "P 3p": 12, "Pd 4d": 9, "the rest": 14}, "states_at_the_fermi_level_per_eV_per_atom_of_its_element": {"Sm 5d": 0.59, "Pd 4d": 0.086, "P 3p": 0.11}}, "ground_state": {"method": "r²SCAN", "program": "our DFT code", "energy_above_hull_meV_per_atom": 0, "magnetic_order_without_4f_moments": "none"}, "notes_on_the_results": {"notes": ["Part of Sm 5d lies far down, among the s bands, which pull its lower mark down to −8.3 eV, so that isn't given as a value.", "Within 1.5 eV of the Fermi level the density of states, per eV and atom and averaged over about 0.1 eV, is highest (1.16) at −1.45 eV. It stays above half of that from −2.98 to −1.23 eV, which reaches beyond those 1.5 eV. Within 1.5 eV of the Fermi level it is lowest (0.11) at −0.30 eV."]}, "run_times": {"this_property": ["Our DFT code, r²SCAN single point with density of states (6 atoms, 500 k-points, 2,916-point k-mesh for the density of states): 14 s on 4 vCPUs (AMD EPYC)."]}}